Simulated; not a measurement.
{"material": "amorphous SiO₂/largely crystalline HfO₂ with an oxide layer of 75% Mg and 25% B", "family": "dipole layers between amorphous silica and largely crystalline hafnia", "design": {"dopant": "Mg", "codopant": "B", "share": 25}, "added_cations_1e14_per_cm2": {"B": 1.81, "Mg": 5.44}, "method": "Learned potentials made this structure. NEP89 quenched the two films, and PET-MAD relaxed them, and then, with every mass set to 25 u, melted the middle of the stack at 5000 K, held it at 3200 K for 4.5 ps, cooled it to 1400 K in 9 ps and then to 100 K, and relaxed it. r²SCAN at 500 eV (PAW, Γ point, dipole correction) then relaxed it for up to 12 steps, towards 0.12 eV/Å. Atoms tagged 0 stayed where the potentials put them, and those tagged 2 moved as one body. The undoped stacks' and crystalline oxides' values were calculated beforehand in the DFT code, with the same PAW files. A threshold shift is the vacuum step of a blank, which is the same stack with a layer of HfO₂, less this stack's.", "check_against_measurements": "This method missed its check: for six elements, differences between mean shifts were 0.32 V off, where 0.25 was allowed and predicting no change gives 0.44. That supports a large change's direction, and not its size. The other quantities are unchecked.", "limits": "There is no silicon channel, gate metal or fixed charge, and the layer was put at the interface by hand. The potentials have no explicit long-range electrostatics. PET-MAD's energies favour large dipoles more than r²SCAN's do, so it probably exaggerates differences between layers. The slab's free faces can set its gap. The melt's height is fixed by an assumed volume for each oxide, which the added thickness mostly repeats.", "note": "This is one small glass. Its step scatters from glass to glass by 0.6 to 1.2 V, depending on the layer, so only the mean of many is a prediction. A state's shares are as the DFT code divides it among the atoms, and another division would give other shares.", "zero_of_the_shifts": "The blank only adds HfO₂ to HfO₂, which should shift nothing, yet its vacuum step lies 0.26 ± 0.05 V from that of the stack with no layer, for an unknown cause. So the zero of these shifts is unsure by about that much, and those from the blank were mostly more negative than the measured ones. This layer's mean shift is negative from the blank and positive from the stack with no layer, so the calculation doesn't show which way it moves a threshold.", "threshold_shift_of_all_cells_V": {"mean": -0.248, "standard_error": 0.075, "cells": 127, "mean_from_the_stack_with_no_layer": 0.017}, "r2SCAN": {"vacuum_step_hafnia_less_silica_eV": -2.292, "slab_gap_eV": 3.067, "highest_filled_state_shares": {"O": 0.94, "Si": 0.05, "Hf": 0.0, "Mg": 0.01, "B": 0.01}, "lowest_empty_state_shares": {"O": 0.4, "Si": 0.0, "Hf": 0.6, "Mg": 0.0, "B": 0.0}, "threshold_shift_V": 0.792, "largest_force_left_eV_per_angstrom": 0.117, "dopants": {"B": {"effective_coordination_number": 2.96, "oxygen_bond_angstrom": 1.368, "share_of_its_oxygens_on_Si": 0.0, "share_of_its_oxygens_on_Hf": 0.67}, "Mg": {"effective_coordination_number": 3.85, "oxygen_bond_angstrom": 2.005, "share_of_its_oxygens_on_Si": 0.42, "share_of_its_oxygens_on_Hf": 0.68}}, "Si_O_Si_bridges": 43, "oxygens_on_one_Si": 10, "O_O_bonds": 0}, "structure_from_the_learned_potentials": {"cell_angstrom": [10.5, 10.5, 28.0], "elements": "O Si O O O O Si O O O Si O O O Si O O Si O Si O Si O O O Si O Si Si O Si Si O O O O Si O O O O O Si O O O O O Si Si Si Si O O O O O O O O Si O O Si Si Si O O Si O Si O O Hf O Hf Hf Hf Hf O Hf O Hf Hf O O Hf O Hf O Hf O Hf O O Hf O O O Hf O Hf O O O O O O O O O O Hf O O O O O O O O O O O Hf Hf Hf O Hf O O Hf O O O O Hf O Hf O Hf O O O O O O Mg B B Mg O Mg Mg O O Mg O Mg O O", "tags": "01010000100110100100010101110100001000111101111011010101101111101001001111221122122112121211222211111221222112212122211112221221111212111222212111111111111111111", "positions_angstrom": [[2.121, 7.28, 5.111], [6.343, 9.495, 9.56], [10.264, 1.556, 7.846], [5.484, 8.322, 12.81], [2.691, 8.242, 7.601], [8.355, 8.876, 6.666], [4.831, 10.38, 5.995], [0.05, 10.174, 5.885], [6.087, 3.191, 9.607], [6.27, 8.581, 8.234], [0.687, 0.964, 6.622], [4.868, 9.39, 10.217], [1.541, 2.904, 9.777], [10.127, 7.461, 5.482], [2.502, 8.414, 15.632], [0.096, 8.623, 7.898], [5.405, 4.219, 6.261], [5.185, 4.546, 9.766], [1.073, 3.748, 7.451], [0.381, 2.865, 8.605], [3.674, 9.359, 5.416], [9.108, 3.254, 10.874], [3.021, 3.514, 5.588], [7.703, 6.899, 12.15], [0.8, 4.905, 5.127], [3.82, 8.56, 12.767], [9.873, 1.635, 18.266], [6.069, 5.275, 14.757], [0.868, 6.426, 5.695], [4.522, 4.973, 15.067], [1.425, 3.586, 5.876], [3.498, 0.993, 8.218], [4.831, 1.484, 5.521], [4.603, 10.494, 7.587], [6.734, 0.551, 9.239], [6.742, 6.724, 6.504], [9.913, 8.779, 6.436], [4.023, 2.496, 7.82], [3.272, 0.83, 9.797], [3.721, 4.162, 10.268], [5.846, 5.547, 10.85], [8.279, 4.573, 11.335], [6.857, 8.356, 6.748], [0.306, 7.417, 12.27], [1.061, 7.943, 15.13], [9.535, 3.461, 9.308], [6.427, 6.796, 15.306], [1.055, 6.288, 7.314], [1.488, 6.914, 11.354], [7.083, 5.459, 11.848], [1.317, 7.613, 8.204], [7.101, 8.38, 12.293], [0.813, 2.128, 5.473], [9.659, 9.673, 17.284], [2.126, 0.716, 7.365], [5.381, 1.274, 11.313], [2.963, 7.449, 12.004], [6.137, 9.443, 5.752], [9.537, 2.785, 14.307], [1.465, 7.438, 9.79], [4.223, 0.191, 10.935], [10.344, 3.021, 11.783], [1.543, 5.289, 11.189], [5.452, 5.758, 6.874], [6.567, 1.799, 10.288], [3.242, 7.932, 6.083], [4.287, 6.706, 6.268], [7.284, 9.057, 10.835], [4.372, 2.923, 6.276], [5.309, 5.519, 8.481], [2.26, 3.836, 10.948], [6.414, 4.916, 13.219], [7.657, 2.607, 17.984], [8.03, 5.902, 16.714], [2.549, 3.343, 20.868], [4.3, 4.757, 21.354], [6.203, 8.922, 15.091], [9.432, 3.544, 18.746], [4.299, 10.004, 21.367], [6.054, 5.869, 21.073], [5.93, 9.122, 18.378], [9.548, 3.339, 20.872], [0.799, 4.754, 21.354], [2.634, 8.332, 18.673], [1.115, 4.973, 14.693], [2.549, 0.617, 21.071], [9.606, 8.378, 18.762], [4.298, 8.63, 22.839], [0.73, 0.454, 17.382], [7.795, 3.382, 22.826], [4.046, 0.741, 17.215], [7.262, 9.314, 16.677], [9.55, 2.088, 22.456], [2.549, 8.591, 20.884], [4.296, 3.385, 22.824], [0.8, 10.003, 21.367], [9.69, 4.836, 17.218], [5.584, 2.513, 14.042], [4.453, 2.693, 17.758], [0.838, 5.981, 16.235], [3.924, 1.411, 15.301], [7.801, 4.755, 21.357], [0.799, 6.189, 22.884], [7.846, 9.835, 19.237], [4.3, 0.946, 22.884], [6.046, 3.345, 20.87], [6.047, 8.592, 20.884], [0.791, 4.197, 19.291], [7.771, 4.714, 19.327], [0.8, 0.945, 22.885], [0.802, 3.383, 22.824], [0.938, 9.724, 19.211], [2.55, 7.336, 22.463], [4.278, 4.643, 19.331], [7.805, 6.189, 22.887], [9.549, 0.612, 21.076], [6.052, 0.617, 21.073], [0.768, 7.313, 18.35], [2.867, 7.222, 16.693], [2.348, 4.771, 17.202], [0.296, 1.182, 15.588], [9.551, 5.867, 21.069], [9.548, 8.588, 20.882], [4.299, 6.19, 22.883], [6.017, 3.509, 18.644], [7.798, 10.002, 21.369], [6.05, 2.093, 22.454], [3.499, 10.08, 12.246], [2.637, 3.531, 18.664], [9.36, 6.783, 15.603], [5.793, 0.203, 14.42], [2.55, 2.093, 22.453], [4.038, 9.939, 19.095], [2.548, 5.869, 21.068], [7.823, 7.277, 18.346], [5.99, 0.658, 17.94], [8.05, 0.624, 17.497], [7.8, 0.944, 22.889], [9.551, 7.335, 22.463], [0.8, 8.63, 22.839], [6.051, 7.338, 22.465], [8.376, 1.293, 15.615], [7.795, 8.629, 22.84], [4.816, 9.281, 16.626], [2.514, 3.273, 12.475], [2.336, 9.653, 16.789], [4.608, 7.478, 18.704], [6.183, 6.363, 19.158], [5.107, 1.354, 14.556], [9.63, 1.75, 15.147], [0.594, 3.629, 13.386], [3.573, 8.594, 14.408], [3.799, 3.47, 13.959], [7.538, 2.774, 14.397], [2.277, 1.607, 17.999], [7.968, 2.053, 11.031], [4.124, 5.687, 16.922], [7.851, 8.896, 13.637], [9.886, 7.774, 13.916], [7.264, 4.416, 15.492], [6.014, 5.228, 17.572]]}, "structure_after_r2SCAN": {"cell_angstrom": [10.5, 10.5, 28.0], "elements": "O Si O O O O Si O O O Si O O O Si O O Si O Si O Si O O O Si O Si Si O Si Si O O O O Si O O O O O Si O O O O O Si Si Si Si O O O O O O O O Si O O Si Si Si O O Si O Si O O Hf O Hf Hf Hf Hf O Hf O Hf Hf O O Hf O Hf O Hf O Hf O O Hf O O O Hf O Hf O O O O O O O O O O Hf O O O O O O O O O O O Hf Hf Hf O Hf O O Hf O O O O Hf O Hf O Hf O O O O O O Mg B B Mg O Mg Mg O O Mg O Mg O O", "tags": "01010000100110100100010101110100001000111101111011010101101111101001001111221122122112121211222211111221222112212122211112221221111212111222212111111111111111111", "positions_angstrom": [[2.121, 7.28, 5.111], [6.359, 9.49, 9.548], [10.264, 1.556, 7.846], [5.513, 8.217, 12.728], [2.691, 8.242, 7.601], [8.355, 8.876, 6.666], [4.831, 10.38, 5.995], [0.05, 10.174, 5.885], [6.082, 3.17, 9.594], [6.27, 8.581, 8.234], [0.687, 0.964, 6.622], [4.886, 9.37, 10.207], [1.545, 2.868, 9.757], [10.127, 7.461, 5.482], [2.517, 8.24, 15.519], [0.096, 8.623, 7.898], [5.405, 4.219, 6.261], [5.181, 4.526, 9.739], [1.073, 3.748, 7.451], [0.381, 2.865, 8.605], [3.674, 9.359, 5.416], [9.111, 3.192, 10.854], [3.021, 3.514, 5.588], [7.73, 6.829, 12.082], [0.8, 4.905, 5.127], [3.85, 8.464, 12.677], [9.882, 1.407, 18.137], [6.085, 5.094, 14.662], [0.868, 6.426, 5.695], [4.542, 4.785, 14.967], [1.425, 3.586, 5.876], [3.498, 0.993, 8.218], [4.831, 1.484, 5.521], [4.603, 10.494, 7.587], [6.738, 0.546, 9.237], [6.742, 6.724, 6.504], [9.913, 8.779, 6.436], [4.023, 2.496, 7.82], [3.262, 0.804, 9.796], [3.716, 4.147, 10.23], [5.856, 5.514, 10.821], [8.329, 4.539, 11.296], [6.857, 8.356, 6.748], [0.333, 7.369, 12.255], [1.061, 7.806, 15.048], [9.527, 3.44, 9.298], [6.431, 6.612, 15.224], [1.055, 6.288, 7.314], [1.492, 6.85, 11.324], [7.107, 5.393, 11.785], [1.317, 7.613, 8.204], [7.137, 8.305, 12.228], [0.813, 2.128, 5.473], [9.687, 9.463, 17.134], [2.126, 0.716, 7.365], [5.363, 1.248, 11.302], [2.996, 7.358, 11.922], [6.137, 9.443, 5.752], [9.587, 2.668, 14.28], [1.453, 7.396, 9.78], [4.216, 0.158, 10.919], [10.346, 2.896, 11.745], [1.534, 5.223, 11.185], [5.452, 5.758, 6.874], [6.548, 1.784, 10.285], [3.242, 7.932, 6.083], [4.287, 6.706, 6.268], [7.317, 9.032, 10.803], [4.372, 2.923, 6.276], [5.309, 5.519, 8.481], [2.272, 3.79, 10.913], [6.434, 4.792, 13.124], [7.686, 2.409, 17.782], [8.054, 5.693, 16.604], [2.567, 3.061, 20.724], [4.317, 4.475, 21.21], [6.194, 8.734, 14.987], [9.453, 3.317, 18.6], [4.316, 9.723, 21.223], [6.071, 5.587, 20.929], [5.966, 8.896, 18.25], [9.566, 3.058, 20.728], [0.816, 4.473, 21.21], [2.658, 8.108, 18.541], [1.173, 4.824, 14.61], [2.566, 0.335, 20.927], [9.611, 8.171, 18.608], [4.316, 8.349, 22.695], [0.754, 0.247, 17.266], [7.813, 3.1, 22.682], [4.073, 0.537, 17.103], [7.281, 9.099, 16.564], [9.568, 1.807, 22.311], [2.566, 8.309, 20.74], [4.313, 3.103, 22.68], [0.818, 9.721, 21.223], [9.719, 4.649, 17.106], [5.625, 2.351, 13.975], [4.463, 2.492, 17.591], [0.85, 5.82, 16.138], [3.948, 1.22, 15.189], [7.819, 4.473, 21.213], [0.816, 5.907, 22.74], [7.892, 9.61, 19.096], [4.317, 0.664, 22.74], [6.064, 3.063, 20.726], [6.064, 8.311, 20.74], [0.805, 3.951, 19.158], [7.789, 4.466, 19.184], [0.817, 0.663, 22.741], [0.82, 3.102, 22.68], [0.938, 9.486, 19.08], [2.567, 7.054, 22.319], [4.307, 4.398, 19.192], [7.822, 5.907, 22.743], [9.566, 0.33, 20.932], [6.069, 0.336, 20.929], [0.789, 7.096, 18.209], [2.885, 7.028, 16.552], [2.36, 4.587, 17.105], [0.359, 1.009, 15.481], [9.568, 5.585, 20.925], [9.565, 8.307, 20.738], [4.317, 5.908, 22.739], [6.043, 3.258, 18.478], [7.815, 9.721, 21.225], [6.067, 1.811, 22.31], [3.514, 10.002, 12.224], [2.66, 3.315, 18.522], [9.371, 6.635, 15.533], [5.835, 0.034, 14.335], [2.568, 1.812, 22.309], [4.061, 9.704, 18.976], [2.566, 5.588, 20.924], [7.81, 7.065, 18.234], [6.015, 0.459, 17.842], [8.066, 0.413, 17.334], [7.817, 0.662, 22.745], [9.568, 7.054, 22.319], [0.817, 8.349, 22.695], [6.069, 7.056, 22.32], [8.436, 1.056, 15.461], [7.812, 8.347, 22.696], [4.835, 9.079, 16.528], [2.538, 3.172, 12.412], [2.372, 9.463, 16.681], [4.617, 7.243, 18.557], [6.174, 6.118, 19.026], [5.146, 1.182, 14.468], [9.687, 1.575, 15.047], [0.64, 3.478, 13.328], [3.608, 8.436, 14.32], [3.834, 3.284, 13.877], [7.594, 2.586, 14.275], [2.303, 1.386, 17.901], [7.934, 2.035, 11.059], [4.138, 5.486, 16.803], [7.881, 8.78, 13.59], [9.872, 7.708, 13.867], [7.3, 4.233, 15.364], [6.028, 4.992, 17.439]]}, "run_times": ["melt and quench of 2 cells with the learned potential PET-MAD, 64 runs (161 atoms): 2,740 to 5,607 s each on 4 vCPUs (AMD EPYC, Intel Xeon).", "r²SCAN relaxation, 128 runs (161 atoms): 110 to 922 s each on 16 vCPUs (AMD EPYC, Intel Xeon).", "HSE06 single point, 4 runs (161 atoms): 529 to 701 s each on 16 vCPUs (AMD EPYC, Intel Xeon)."]}